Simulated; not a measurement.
{"material": "amorphous SiO₂/largely crystalline HfO₂ with an oxide layer of 75% Ti and 25% Lu", "family": "dipole layers between amorphous silica and largely crystalline hafnia", "design": {"dopant": "Ti", "codopant": "Lu", "share": 25}, "added_cations_1e14_per_cm2": {"Lu": 1.81, "Ti": 5.44}, "method": "Learned potentials made this structure. NEP89 quenched the two films, and PET-MAD relaxed them, and then, with every mass set to 25 u, melted the middle of the stack at 5000 K, held it at 3200 K for 4.5 ps, cooled it to 1400 K in 9 ps and then to 100 K, and relaxed it. r²SCAN at 500 eV (PAW, Γ point, dipole correction) then relaxed it for up to 12 steps, towards 0.12 eV/Å. Atoms tagged 0 stayed where the potentials put them, and those tagged 2 moved as one body. The undoped stacks' and crystalline oxides' values were calculated beforehand in the DFT code, with the same PAW files. A threshold shift is the vacuum step of a blank, which is the same stack with a layer of HfO₂, less this stack's.", "check_against_measurements": "This method missed its check: for six elements, differences between mean shifts were 0.32 V off, where 0.25 was allowed and predicting no change gives 0.44. That supports a large change's direction, and not its size. The other quantities are unchecked. No measured shift was compared for Lu. Measured with Ti alone, in other stacks: about +0.25 V for 1 nm of its oxide (Maeng et al., Applied Physics Letters 96, 082905, 2010).", "limits": "There is no silicon channel, gate metal or fixed charge, and the layer was put at the interface by hand. The potentials have no explicit long-range electrostatics. PET-MAD's energies favour large dipoles more than r²SCAN's do, so it probably exaggerates differences between layers. The slab's free faces can set its gap. The melt's height is fixed by an assumed volume for each oxide, which the added thickness mostly repeats.", "note": "This is one small glass. Its step scatters from glass to glass by 0.6 to 1.2 V, depending on the layer, so only the mean of many is a prediction. A state's shares are as the DFT code divides it among the atoms, and another division would give other shares.", "zero_of_the_shifts": "The blank only adds HfO₂ to HfO₂, which should shift nothing, yet its vacuum step lies 0.26 ± 0.05 V from that of the stack with no layer, for an unknown cause. So the zero of these shifts is unsure by about that much, and those from the blank were mostly more negative than the measured ones. This layer's mean shift is negative from the blank and positive from the stack with no layer, so the calculation doesn't show which way it moves a threshold.", "threshold_shift_of_all_cells_V": {"mean": -0.099, "standard_error": 0.064, "cells": 126, "mean_from_the_stack_with_no_layer": 0.167}, "r2SCAN": {"vacuum_step_hafnia_less_silica_eV": -1.431, "slab_gap_eV": 2.974, "highest_filled_state_shares": {"Si": 0.0, "O": 0.94, "Hf": 0.05, "Ti": 0.0, "Lu": 0.0}, "lowest_empty_state_shares": {"Si": 0.02, "O": 0.2, "Hf": 0.0, "Ti": 0.77, "Lu": 0.0}, "threshold_shift_V": 0.81, "largest_force_left_eV_per_angstrom": 0.098, "dopants": {"Lu": {"effective_coordination_number": 6.27, "oxygen_bond_angstrom": 2.285, "share_of_its_oxygens_on_Si": 0.47, "share_of_its_oxygens_on_Hf": 0.4}, "Ti": {"effective_coordination_number": 4.4, "oxygen_bond_angstrom": 1.877, "share_of_its_oxygens_on_Si": 0.58, "share_of_its_oxygens_on_Hf": 0.29}}, "Si_O_Si_bridges": 38, "oxygens_on_one_Si": 20, "O_O_bonds": 0}, "structure_from_the_learned_potentials": {"cell_angstrom": [10.5, 10.5, 29.0], "elements": "Si O O Si Si O O O O Si O O O Si O Si O Si O O O O Si O Si Si Si Si O O Si O O O Si Si Si Si O O O O Si O O O Si O O O O O O O O Si O O O O O O O O O Si O Si O Si O Si O O O Hf O O Hf O Hf Hf Hf O O Hf Hf O Hf O O O Hf O Hf O O O O O Hf Hf O O Hf O Hf O O O O O O Hf Hf O O Hf O O O O O Hf O Hf O O O Hf O Hf O O O Hf Hf O O Hf O O O O O Ti Lu O Lu Ti Ti O O O O O O O O O O O O Ti O Ti Ti", "tags": "01111010111010101101110001110011001101001000010100111111110111100010000121221121212121122221121111212221221111211112212212112222221221121211212111111111111111111111111", "positions_angstrom": [[6.169, 8.598, 8.45], [9.728, 8.443, 13.216], [9.719, 3.049, 9.859], [9.049, 9.984, 10.719], [4.286, 4.143, 14.772], [3.147, 6.063, 6.69], [3.064, 5.193, 10.599], [7.966, 6.501, 5.947], [5.493, 8.199, 9.876], [9.272, 2.389, 17.007], [1.157, 10.257, 13.863], [3.481, 0.656, 8.11], [2.781, 4.144, 15.29], [1.668, 5.991, 7.381], [4.932, 9.873, 11.881], [1.436, 3.488, 6.081], [1.51, 7.523, 14.069], [10.197, 9.992, 13.283], [7.749, 8.847, 8.641], [5.012, 2.874, 13.946], [5.5, 1.075, 10.092], [3.279, 7.794, 11.004], [9.06, 3.06, 6.427], [9.16, 4.525, 7.072], [2.323, 1.757, 8.298], [10.049, 3.422, 11.419], [4.978, 3.806, 12.52], [2.289, 6.613, 10.448], [2.502, 4.258, 5.068], [5.231, 5.897, 5.29], [8.56, 7.627, 9.434], [9.322, 4.868, 11.782], [0.892, 1.212, 8.82], [1.892, 6.64, 8.86], [6.166, 0.34, 11.366], [2.425, 10.262, 14.836], [6.396, 6.218, 6.434], [4.774, 8.31, 11.336], [6.425, 4.864, 7.372], [9.197, 1.808, 7.46], [0.989, 6.624, 11.373], [5.918, 7.503, 7.29], [6.14, 3.351, 6.795], [2.119, 2.193, 6.746], [5.834, 2.175, 7.864], [2.799, 2.885, 9.344], [3.899, 4.96, 5.718], [6.537, 1.345, 12.592], [10.445, 3.09, 5.487], [4.702, 3.563, 6.046], [5.502, 7.527, 12.56], [3.844, 3.029, 11.675], [1.186, 3.503, 11.462], [3.193, 1.139, 14.878], [6.217, 4.325, 11.61], [2.651, 3.646, 10.77], [3.655, 9.188, 14.409], [8.963, 0.565, 9.561], [7.493, 2.953, 5.912], [2.167, 8.724, 20.211], [7.741, 6.664, 10.491], [9.593, 8.52, 10.287], [9.386, 2.396, 12.462], [9.209, 6.753, 8.278], [0.376, 6.528, 6.46], [5.028, 0.92, 8.529], [7.494, 9.91, 11.226], [9.854, 1.72, 8.943], [5.696, 10.062, 8.029], [9.309, 6.097, 6.83], [1.32, 4.409, 7.441], [6.368, 7.6, 13.968], [7.301, 10.13, 22.114], [7.517, 6.476, 13.55], [2.048, 2.394, 23.88], [5.552, 3.765, 22.404], [5.011, 9.981, 16.436], [9.635, 6.025, 19.623], [3.803, 6.349, 23.507], [2.796, 7.022, 16.285], [2.051, 3.764, 22.406], [4.075, 7.273, 19.813], [9.051, 9.016, 22.407], [5.367, 8.969, 20.192], [5.554, 5.204, 23.93], [7.292, 2.798, 19.564], [10.456, 1.84, 19.962], [7.3, 7.604, 21.923], [0.303, 6.351, 23.507], [0.298, 7.603, 21.922], [9.051, 7.645, 23.88], [5.604, 6.328, 20.533], [0.441, 7.547, 19.892], [5.553, 10.454, 23.93], [9.242, 9.82, 18.325], [5.532, 7.222, 15.363], [6.877, 9.114, 14.369], [9.216, 3.515, 20.292], [2.048, 7.644, 23.882], [0.452, 8.378, 18.077], [2.05, 9.015, 22.408], [7.303, 6.35, 23.506], [3.796, 7.603, 21.924], [1.911, 6.103, 19.718], [0.301, 1.101, 23.504], [0.301, 10.128, 22.116], [2.195, 9.732, 18.324], [8.688, 0.987, 19.621], [3.906, 8.562, 18.108], [10.157, 0.005, 11.757], [0.297, 2.352, 21.92], [5.495, 3.534, 20.343], [9.088, 0.322, 14.136], [5.505, 10.06, 18.447], [0.536, 4.657, 19.126], [9.051, 10.454, 23.93], [3.795, 2.352, 21.921], [6.318, 5.72, 17.323], [0.303, 4.88, 22.117], [2.052, 10.453, 23.931], [1.738, 3.262, 20.221], [5.549, 2.395, 23.876], [0.951, 5.382, 17.316], [2.995, 5.063, 17.05], [2.054, 5.202, 23.932], [3.802, 1.101, 23.505], [9.048, 2.395, 23.876], [3.802, 4.879, 22.117], [5.549, 7.645, 23.878], [9.052, 3.766, 22.404], [7.362, 9.995, 17.579], [7.302, 1.102, 23.503], [3.801, 10.128, 22.117], [9.082, 8.632, 20.106], [0.584, 0.218, 19.038], [5.551, 9.016, 22.406], [3.926, 2.448, 19.669], [7.297, 2.355, 21.92], [5.784, 1.429, 19.127], [7.462, 6.652, 19.967], [9.052, 5.204, 23.93], [10.178, 5.855, 14.518], [7.302, 4.881, 22.114], [3.313, 3.479, 18.178], [4.437, 6.032, 18.171], [4.094, 8.318, 16.013], [5.161, 0.547, 14.448], [9.425, 3.142, 15.569], [0.631, 7.309, 16.061], [0.294, 6.944, 13.06], [8.762, 4.779, 14.926], [7.641, 3.84, 13.769], [3.457, 0.609, 18.916], [2.017, 9.605, 16.294], [9.464, 0.788, 16.819], [6.899, 7.412, 18.273], [4.44, 5.076, 13.415], [7.106, 1.261, 15.19], [9.245, 8.811, 16.225], [10.467, 2.855, 18.107], [5.096, 4.564, 16.105], [7.173, 4.885, 18.931], [8.01, 5.604, 16.251], [7.605, 5.509, 11.919], [7.857, 2.758, 17.663], [7.998, 2.025, 13.713], [8.057, 10.028, 15.646]]}, "structure_after_r2SCAN": {"cell_angstrom": [10.5, 10.5, 29.0], "elements": "Si O O Si Si O O O O Si O O O Si O Si O Si O O O O Si O Si Si Si Si O O Si O O O Si Si Si Si O O O O Si O O O Si O O O O O O O O Si O O O O O O O O O Si O Si O Si O Si O O O Hf O O Hf O Hf Hf Hf O O Hf Hf O Hf O O O Hf O Hf O O O O O Hf Hf O O Hf O Hf O O O O O O Hf Hf O O Hf O O O O O Hf O Hf O O O Hf O Hf O O O Hf Hf O O Hf O O O O O Ti Lu O Lu Ti Ti O O O O O O O O O O O O Ti O Ti Ti", "tags": "01111010111010101101110001110011001101001000010100111111110111100010000121221121212121122221121111212221221111211112212212112222221221121211212111111111111111111111111", "positions_angstrom": [[6.169, 8.598, 8.45], [9.73, 8.408, 13.174], [9.713, 3.049, 9.855], [9.056, 9.975, 10.702], [4.303, 4.074, 14.686], [3.147, 6.063, 6.69], [3.08, 5.197, 10.594], [7.966, 6.501, 5.947], [5.489, 8.2, 9.87], [9.265, 2.296, 16.943], [1.165, 10.218, 13.83], [3.481, 0.656, 8.11], [2.788, 4.087, 15.175], [1.668, 5.991, 7.381], [4.952, 9.859, 11.891], [1.436, 3.488, 6.081], [1.511, 7.481, 14.031], [10.204, 9.953, 13.255], [7.749, 8.847, 8.641], [5.023, 2.802, 13.874], [5.506, 1.058, 10.089], [3.267, 7.806, 10.994], [9.06, 3.06, 6.427], [9.16, 4.525, 7.072], [2.323, 1.757, 8.298], [10.067, 3.408, 11.411], [5.026, 3.75, 12.451], [2.295, 6.609, 10.441], [2.502, 4.258, 5.068], [5.231, 5.897, 5.29], [8.564, 7.632, 9.426], [9.332, 4.849, 11.782], [0.892, 1.212, 8.82], [1.892, 6.64, 8.86], [6.19, 0.316, 11.347], [2.43, 10.2, 14.8], [6.396, 6.218, 6.434], [4.768, 8.302, 11.325], [6.425, 4.864, 7.372], [9.197, 1.808, 7.46], [0.981, 6.595, 11.34], [5.918, 7.503, 7.29], [6.14, 3.351, 6.795], [2.119, 2.193, 6.746], [5.834, 2.175, 7.864], [2.8, 2.907, 9.313], [3.899, 4.96, 5.718], [6.587, 1.325, 12.554], [10.445, 3.09, 5.487], [4.702, 3.563, 6.046], [5.497, 7.484, 12.518], [3.862, 3.009, 11.619], [1.202, 3.496, 11.446], [3.215, 1.069, 14.846], [6.273, 4.255, 11.545], [2.663, 3.649, 10.745], [3.639, 9.111, 14.357], [8.959, 0.567, 9.558], [7.493, 2.953, 5.912], [2.126, 8.628, 20.153], [7.74, 6.666, 10.471], [9.612, 8.519, 10.258], [9.42, 2.378, 12.459], [9.209, 6.753, 8.278], [0.376, 6.528, 6.46], [5.028, 0.92, 8.529], [7.501, 9.865, 11.207], [9.854, 1.72, 8.943], [5.696, 10.062, 8.029], [9.309, 6.097, 6.83], [1.32, 4.409, 7.441], [6.362, 7.539, 13.919], [7.266, 10.004, 22.048], [7.512, 6.424, 13.504], [2.012, 2.269, 23.814], [5.516, 3.64, 22.339], [5.001, 9.877, 16.376], [9.63, 5.906, 19.546], [3.768, 6.224, 23.441], [2.782, 6.942, 16.239], [2.016, 3.639, 22.341], [4.054, 7.155, 19.742], [9.015, 8.89, 22.341], [5.342, 8.867, 20.127], [5.518, 5.078, 23.865], [7.261, 2.69, 19.487], [10.428, 1.741, 19.894], [7.264, 7.478, 21.857], [0.268, 6.225, 23.441], [0.263, 7.477, 21.857], [9.016, 7.52, 23.814], [5.578, 6.229, 20.465], [0.412, 7.441, 19.832], [5.518, 10.329, 23.864], [9.222, 9.723, 18.264], [5.524, 7.139, 15.3], [6.87, 9.05, 14.308], [9.179, 3.4, 20.23], [2.013, 7.519, 23.816], [0.435, 8.283, 18.022], [2.015, 8.889, 22.343], [7.268, 6.225, 23.44], [3.76, 7.477, 21.858], [1.897, 6.007, 19.654], [0.266, 0.976, 23.439], [0.266, 10.003, 22.051], [2.179, 9.636, 18.28], [8.663, 0.888, 19.544], [3.884, 8.467, 18.046], [10.16, -0.002, 11.742], [0.262, 2.227, 21.855], [5.458, 3.424, 20.275], [9.091, 0.266, 14.118], [5.477, 9.963, 18.387], [0.541, 4.556, 19.049], [9.016, 10.328, 23.865], [3.759, 2.227, 21.855], [6.308, 5.631, 17.263], [0.268, 4.754, 22.052], [2.017, 10.328, 23.865], [1.719, 3.145, 20.17], [5.513, 2.27, 23.81], [0.943, 5.291, 17.244], [2.991, 4.975, 16.952], [2.019, 5.077, 23.866], [3.766, 0.976, 23.439], [9.013, 2.27, 23.81], [3.766, 4.753, 22.051], [5.514, 7.52, 23.813], [9.016, 3.641, 22.339], [7.339, 9.899, 17.527], [7.267, 0.976, 23.438], [3.765, 10.003, 22.051], [9.064, 8.52, 20.048], [0.562, 0.133, 18.96], [5.515, 8.891, 22.34], [3.886, 2.358, 19.6], [7.261, 2.229, 21.854], [5.752, 1.344, 19.025], [7.444, 6.541, 19.91], [9.017, 5.079, 23.865], [10.172, 5.819, 14.49], [7.267, 4.756, 22.049], [3.249, 3.405, 18.12], [4.426, 5.933, 18.093], [4.082, 8.229, 15.952], [5.179, 0.469, 14.381], [9.42, 3.028, 15.49], [0.608, 7.226, 16.022], [0.29, 6.904, 13.027], [8.786, 4.698, 14.884], [7.626, 3.78, 13.76], [3.44, 0.514, 18.852], [2.008, 9.542, 16.249], [9.44, 0.693, 16.769], [6.89, 7.308, 18.222], [4.502, 5.023, 13.349], [7.098, 1.174, 15.156], [9.229, 8.721, 16.173], [10.454, 2.757, 18.035], [5.098, 4.479, 16.031], [7.142, 4.788, 18.87], [8.019, 5.495, 16.213], [7.609, 5.487, 11.868], [7.85, 2.682, 17.591], [8.034, 1.984, 13.709], [8.043, 9.955, 15.606]]}, "run_times": ["melt and quench of 2 cells with the learned potential PET-MAD, 64 runs (167 atoms): 2,076 to 5,847 s each on 4 vCPUs (AMD EPYC, Intel Xeon).", "r²SCAN relaxation, 128 runs (167 atoms): 122 to 1,165 s each on 16 vCPUs (AMD EPYC, Intel Xeon).", "HSE06 single point, 4 runs (167 atoms): 754 to 1,381 s each on 16 vCPUs (Intel Xeon)."]}